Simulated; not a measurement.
{"material": "amorphous Sb₃₈Ge₂₉Se₃₃", "nominal_atomic_percent": {"Ge": 29.0, "Sb": 38.0, "Se": 33.0}, "how_its_cells_were_made": "A learned potential (a NEP) cooled 6 melts of about 100 atoms (starting temperature 1200 K) at 0.7 K/ps, under 0.3 GPa, and another, PET-MAD, annealed them. VASP, in r²SCAN+rVV10 without spin, then relaxed each glass's atoms and volume at 0 K. The melts were cooled under a load, which was chosen to bring six trial glasses near their measured densities. So fast a quench leaves more disorder than a real glass has, and the composition may really crystallise or unmix.", "cell": "Number 6 of 6. One cell's values scatter about the glass's.", "atoms_in_the_cell": {"Ge": 29, "Sb": 38, "Se": 33}, "structure": {"method": "A learned potential's quench, last relaxed in r²SCAN+rVV10 by our DFT code.", "cubic_cell_side_angstrom": 14.307, "positions_angstrom": {"Ge": [[0.81, 6.6, 12.76], [3.02, 13.51, 11.67], [11.44, 12.95, 2.35], [1.59, 7.75, 5.37], [6.44, 1.63, 2.16], [13.19, 8.88, 7.51], [1.02, 6.57, 10.24], [2.29, 3.39, 9.2], [6.11, 12.72, 3.7], [1.98, 10.42, 13.43], [7.28, 4.53, 5.08], [2.66, 3.78, 1.04], [11.21, 9.79, 4.1], [9.59, 11.64, 12.92], [13.68, 4.62, 13.22], [12.1, 11.54, 10.25], [10.31, 0.35, 0.91], [2.85, 0.68, 3.41], [12.81, 3.92, 10.96], [13.64, 0.69, 4.56], [10.66, 6.11, 4.48], [4.86, 2.64, 0.46], [4.86, 0.44, 9.14], [4.09, 7.45, 3.83], [13.08, 9.48, 11.23], [1.17, 2.9, 13.61], [2.83, 3.16, 11.72], [12.91, 0.79, 8.32], [10.09, 1.56, 10.58]], "Sb": [[11.64, 5.78, 0.27], [12.84, 6.08, 2.91], [0.72, 9.1, 9.46], [1.84, 3.18, 3.53], [4.27, 8.92, 7.95], [2.96, 14.05, 0.94], [8.37, 13.91, 13.57], [3.73, 9.3, 11.67], [13.91, 12.65, 8.6], [2.91, 6.34, 0.26], [13.67, 2.27, 2.45], [5.6, 6.31, 1.96], [8.24, 10.31, 11.04], [5.04, 11.81, 11.14], [5.82, 10.71, 0.38], [5.28, 0.92, 4.52], [4.38, 5.37, 12.27], [7.12, 12.34, 7.36], [9.99, 10.77, 8.81], [9.71, 3.61, 14.29], [3.37, 11.51, 8.81], [6.36, 3.68, 10.07], [0.22, 0.52, 0.25], [7.13, 8.97, 2.35], [9.47, 11.09, 2.44], [3.09, 11.18, 1.48], [10.74, 8.03, 8.33], [14.04, 8.93, 13.64], [8.91, 7.77, 12.1], [4.55, 1.28, 12.44], [11.53, 7.34, 10.97], [5.24, 9.89, 4.33], [8.36, 5.26, 8.61], [6.79, 9.53, 6.72], [9.16, 2.18, 2.48], [10.53, 2.56, 5.69], [0.49, 11.2, 4.08], [12.64, 11.2, 6.17]], "Se": [[13.52, 1.64, 10.5], [8.75, 5.25, 3.34], [1.01, 12.34, 12.34], [13.78, 2.14, 6.48], [13.64, 12.08, 1.91], [10.39, 3.99, 10.83], [10.53, 1.15, 7.99], [6.3, 4.28, 13.74], [3.31, 6.19, 5.74], [13.81, 6.99, 6.13], [7.3, 7.17, 10.08], [7.66, 1.51, 10.59], [2.38, 9.82, 6.3], [1.32, 13.62, 5.03], [13.71, 5.15, 9.12], [5.41, 8.47, 13.44], [8.19, 12.78, 5.0], [11.43, 12.94, 12.05], [9.69, 8.19, 5.05], [7.95, 2.58, 6.26], [11.03, 4.97, 6.56], [4.58, 13.09, 6.97], [5.44, 4.13, 3.65], [1.85, 7.99, 3.01], [11.56, 13.82, 4.63], [2.41, 0.23, 9.59], [6.67, 13.61, 1.26], [12.73, 8.64, 2.57], [3.04, 5.81, 9.29], [10.42, 10.07, 0.22], [6.72, 6.12, 6.7], [4.67, 2.77, 8.2], [11.51, 1.8, 13.7]]}}, "density": {"method": "The volume that VASP's r²SCAN+rVV10 gave after the learned potential's quench.", "known_error": "It was about 4% under the measured density in 32 chalcogenide glasses and films.", "g_per_cm3": 5.3}, "thermal_conductivity": {"method": "Calculated by the harmonic theory of Allen and Feldman, in r²SCAN+rVV10 without spin, by our plane-wave PAW DFT code. That relaxed the cell's atoms again at its volume, to 0.003 eV/Å, and found its force constants by perturbation theory, at 300 eV and Γ. They were interpolated to 4×4×4 wavevectors. The long-ranged forces of the Born charges are left out in this cell, where the filled and empty levels at that k-point, which may be a defect's, lie within 0.5 eV, and the levels there are smeared by 0.05 eV. A mode's diffusivity sums its couplings to the others by the heat flux, and we gave that sum's delta function a Gaussian's standard deviation of 0.37 meV, which is four spacings of the lower half of the modes. The modes have Bose–Einstein statistics, and the structure is frozen at every temperature. Anharmonicity, the long free paths of sound waves, any electrons' heat and a film's interfaces are left out.", "known_error": "It usually reads low, and it failed its check on changes. For about 35 chalcogenide glasses and films at room temperature, it gave a median of about 0.75 of the measured value, and 0.6 to 1.15 for eight in ten. Most bulk selenides read about 0.7, as did Ge₂Sb₂Te₅, the best-measured film, while one laboratory's films and two Te-rich glasses mostly read high. It followed the changes among bulk Ge–Ga–Se glasses, but among like tellurides it did worse than assuming none. Other temperatures are unchecked, and many such glasses soften or crystallise below 600 K.", "at_300_k_w_per_m_k": 0.153, "along_x_y_and_z_at_300_k_w_per_m_k": [0.143, 0.162, 0.155], "by_temperature_w_per_m_k": {"100 K": 0.142, "150 K": 0.149, "200 K": 0.151, "250 K": 0.153, "300 K": 0.153, "400 K": 0.154, "500 K": 0.155, "600 K": 0.155}}, "run_times": ["r²SCAN+rVV10 relaxation, perturbation theory and Allen–Feldman sums in our DFT code (100 atoms): 1,063 s on 16 vCPUs (AMD EPYC)."]}